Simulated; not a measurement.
{"formula": "Y4Al2O9", "space_group": "P2_1/c", "property": "point defect", "of": {"defect": "Er on Y's site", "site": ["Y", "4e", 0.0232, 0.0956, 0.3064]}, "method": {"name": "HSE06 supercell at one k-point, with the atoms held where r²SCAN left them after a search in PBEsol, and corrected for its size, with the 4f electrons of Er held in the core, as many as Er³⁺ has", "program": "VASP 6.6.1, with our DFT code for the band gap and the permittivities, and pydefect 0.10.1 for the correction", "known_error": "This sort of defect wasn't checked systematically, but donors' levels deeper than 0.1 eV were 0.3 eV from measured ones on average, and anion vacancies' 0.5 eV; any level at which the 4f shell of Er gains or loses an electron is missing, and so is any charge that needs one."}, "notes": ["An electron that might trap itself beside it wasn't sought.", "The remaining notes are on the crystal's structure and ground state.", "The gap in r²SCAN is typically 20 to 30% too narrow, by our tests."], "caution": "Some of these results are doubtful; see the notes after them.", "values": {"stable_charges": null, "transition_levels": null}, "structure": {"cell": {"a": 7.373, "b": 10.47, "c": 11.136, "beta": 108.53}, "sites": [["Y", "4e", 0.0232, 0.0956, 0.3064], ["Y", "4e", 0.1624, 0.621, 0.5845], ["Y", "4e", 0.3394, 0.1272, 0.9382], ["Y", "4e", 0.476, 0.6098, 0.2146], ["Al", "4e", 0.217, 0.1798, 0.6277], ["Al", "4e", 0.3459, 0.6777, 0.886], ["O", "4e", 0.0738, 0.2349, 0.4807], ["O", "4e", 0.0777, 0.506, 0.3932], ["O", "4e", 0.2115, 0.0171, 0.653], ["O", "4e", 0.2107, 0.7366, 0.2526], ["O", "4e", 0.2309, 0.2387, 0.2687], ["O", "4e", 0.304, 0.5185, 0.8389], ["O", "4e", 0.3628, 0.731, 0.0378], ["O", "4e", 0.4334, 0.2391, 0.6163], ["O", "4e", 0.436, 0.5074, 0.608]], "relaxed_in": "r²SCAN", "starting_structure": "a measured one from the Crystallography Open Database"}, "ground_state": {"method": "r²SCAN", "program": "our DFT code", "energy_above_hull_meV_per_atom": 20, "magnetic_order": "none"}, "notes_on_the_results": {"notes": ["Charges from +2 to −2 were calculated, in a supercell of 120 atoms whose images lie 11.2 Å apart. There, at one mean-value k-point, away from Γ, VASP relaxed 19 defect structures with PBEsol, and then, with r²SCAN, the best at each charge that the defect held. A relaxation stops, often at its first step in the second functional, once it is predicted to gain under 4 meV more in the first or 8 meV in the second, and that gain is counted. One that runs out of steps may have up to 50 meV left. The size correction (after Kumagai and Oba) uses a static permittivity of 11.9 to 15.7 by axis. Of three sites it is on the one that is lowest at a charge of 0, by 0.01 and 0.03 eV in PBEsol. Its other charges were started only there, and on another site its levels may differ. Of the four sites that Y has, only three were calculated.", "VASP then ran HSE06 on two of the defect's structures and on the perfect cell, with the atoms held. Those are the states that were stable in r²SCAN or might become so, and the hybrid hasn't tested any other charge. The valence-band top is the perfect cell's highest level, moved by r²SCAN's step from its k-point to the true top, and the gap of 6.0 eV is HSE06's by our DFT code.", "Its levels in HSE06 aren't settled, since not every run finished soundly.", "Counting from the valence-band top, the study from r²SCAN's energies, in the same gap, has (+1/0) at 1.02 eV. That study's energy at a charge of +1 isn't plain r²SCAN's, whose self-interaction tends to spread a carrier. The trapped hole's energy is taken from its orbital, as calculated in the same structure without that carrier. Not all of that study's levels are settled.", "These further numbers aren't settled. HSE06 has only a state at a charge of +1, and so no level."]}, "run_times": {"this_property": ["Our DFT code, r²SCAN single point (60 atoms, 12 k-points): 19 s on 4 vCPUs (AMD EPYC 9R45).", "Our DFT code, HSE06 single point with band energies (60 atoms, 6 k-points, bands at 1 k-point): 3.1 min on 32 vCPUs (AMD EPYC).", "Our DFT code, r²SCAN single point with band energies (60 atoms, 24 k-points, bands at 4 k-points): 19 s on 16 vCPUs (AMD EPYC).", "Our DFT code, r²SCAN DFPT Γ-point phonons, permittivity and Born charges with their ground state (60 atoms, 12 k-points, further k-points of its own for the field's response): 4.7 min on 16 vCPUs (AMD EPYC).", "pydefect, finite-size charge corrections, 22 runs: 2 to 10 s each on 4 vCPUs, summing to 74 s.", "Its runs, timed or not, include those on the perfect crystal, and the semilocal search for the defect's structures."]}}